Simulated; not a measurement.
{"formula": "Sc2Ti2GeSi", "space_group": "P4mm", "property": "vacancy", "of": {"defect": "Si vacancy", "charge": 0}, "method": {"name": "r²SCAN supercell, relaxed in a fixed cell", "program": "dft", "known_error": "In 25 pure metals the vacancy's energy was 0.3 eV from the measured one on average and up to 1.1 eV off; no alloy or metallic compound was checked, and of magnetic compounds only two oxides, whose O vacancies were 0.3 and 0.9 eV too high."}, "notes": ["It is in an antiferromagnetic supercell of 96 atoms that repeats every 11.0 Å.", "In the compound the chemical potential of Si is at most its element's, and wherever it is lower, the vacancy costs less by as much.", "The remaining notes are on the crystal's structure and ground state.", "r²SCAN can give a metal moments that are too large, or that the real one lacks, and can choose the wrong order."], "values": {"formation_energy_with_its_atom_put_in_its_element_eV": 3.47, "the_same_with_no_atom_moved_eV": 3.56, "element_as": "Si (space group Fd-3m)", "change_of_net_moment_muB": 0.9}, "structure": {"cell": {"a": 3.895, "c": 7.277}, "sites": [["Sc", "1a", 0, 0, 0], ["Sc", "1b", 0.5, 0.5, 0.3059], ["Ti", "2c", 0.5, 0, 0.6576], ["Ge", "1a", 0, 0, 0.3937], ["Si", "1b", 0.5, 0.5, 0.9122]], "relaxed_in": "r²SCAN", "starting_structure": "a calculated one from the Open Quantum Materials Database"}, "ground_state": {"method": "r²SCAN", "program": "dft", "energy_above_hull_meV_per_atom": 0, "magnetic_order": "antiferromagnetic"}, "notes_on_the_results": {"notes": ["Relaxing moves the nearest atoms: 4 Ti by under 0.01 Å; 5 Sc by 0.05 Å outwards on average.", "A learned potential (PET-OMat) gave DFT its first guess, and found no other low minimum by pushing the atoms around this vacancy."]}, "run_times": {"this_property": ["The learned potential PET-OMat, relaxations of a supercell with a vacancy (95 atoms, 1 defect position): 45 s on 16 vCPUs (AMD EPYC).", "r²SCAN relaxation in a fixed cell, 2 runs (8 k-points, spin-polarised, 4 steps): 1.8 min (96 atoms) and 2.2 min (95 atoms) on 16 vCPUs.", "r²SCAN single point, 3 runs (spin-polarised): from 36 s (12 atoms, 768 k-points) to 8.3 min (95 atoms, 96 k-points) on 16 vCPUs, summing to 10 min.", "r²SCAN single point (12 atoms, 64 k-points, spin-polarised): 29 s on 4 vCPUs (Intel Xeon).", "Together these used 4.0 vCPU-hours.", "Its runs, timed or not, include those on the perfect crystal, but not any shared ones behind its element's energy."]}}